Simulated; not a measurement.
{"formula": "Li2SrNpF8", "space_group": "C2", "property": "electric field gradients and quadrupole couplings", "method": {"name": "r²SCAN+U (U = 1 eV on Np)", "program": "dft", "known_error": "In our tests on 74 crystals, none a known magnet or with a U, 83 quadrupole couplings lay typically 10% from the measured ones, but small ones can be far off, and in four salts with nearly degenerate d orbitals Fe's Mössbauer splittings were mostly 1.6 to 3 times too large."}, "notes": ["The gradients are for atoms at rest. Vzz is the tensor's principal value of largest size. A coupling is the size of eQVzz/h, for the isotope's tabulated quadrupole moment Q (Stone, IAEA, INDC(NDS)-0833, 2021). A site's number counts its element's sites in the structure's order.", "Spin–orbit coupling is left out, which can move the gradients at and beside Np. In our tests it moved some heavy elements' by next to nothing, and Bi's in Bi₂Se₃ by over half.", "The gradients are those of the magnetic state, whose order, uneven filling of the orbitals or slight distortion can give a site a gradient or an asymmetry that the structure's symmetry forbids. Where it makes a site's atoms differ, the largest is given. An NQR line leaves out the hyperfine field of that order, which would split it.", "The remaining notes are on the crystal's structure and ground state.", "The ground state's moments on neptunium are the spins alone, without the orbital moments that spin–orbit coupling brings. The real moments on neptunium, and their order, may be quite different, or they may vanish.", "With spin–orbit coupling a gap in r²SCAN+U is usually too narrow, so it needn't be nearer the real one than the gap without.", "r²SCAN+U can choose the wrong magnetic order, or give one to a crystal that really has none."], "caution": "Some of these results are doubtful; see the notes after them.", "values": {"sites": {"Li1": {"Vzz_1e21_V_per_m2": -0.05, "asymmetry": 0.05, "Vzz_axis": "at 30° to its shortest bond (to F)", "isotope": "7Li", "quadrupole_coupling_size_MHz": 0.049, "highest_NQR_line_MHz": 0.024}, "Li2": {"Vzz_1e21_V_per_m2": 0.139, "asymmetry": 0.28, "Vzz_axis": "along b", "isotope": "7Li", "quadrupole_coupling_size_MHz": 0.134, "highest_NQR_line_MHz": 0.068}, "Sr": {"Vzz_1e21_V_per_m2": -3.64, "asymmetry": 0.25, "isotope": "87Sr", "quadrupole_coupling_size_MHz": 26.9, "highest_NQR_line_MHz": 4.46}, "Np": {"Vzz_1e21_V_per_m2": null}, "F1": {"Vzz_1e21_V_per_m2": 4.2, "asymmetry": 0.52}, "F2": {"Vzz_1e21_V_per_m2": 3.63, "asymmetry": 0.79}, "F3": {"Vzz_1e21_V_per_m2": 4.29, "asymmetry": 0.46}, "F4": {"Vzz_1e21_V_per_m2": 3.31, "asymmetry": 0.83}}}, "structure": {"cell": {"a": 7.392, "b": 11.372, "c": 5.22, "beta": 134.13}, "sites": [["Li", "2a", 0, 0, 0], ["Li", "2b", 0, 0.2363, 0.5], ["Sr", "2a", 0, 0.4931, 0], ["Np", "2b", 0, 0.7464, 0.5], ["F", "4c", 0.1364, 0.9044, 0.8652], ["F", "4c", 0.1644, 0.3133, 0.3862], ["F", "4c", 0.2258, 0.5827, 0.5815], ["F", "4c", 0.2241, 0.6689, 0.0519]], "relaxed_in": "r²SCAN+U (U = 1 eV on Np)", "starting_structure": "a calculated one from the Alexandria database"}, "ground_state": {"method": "r²SCAN+U", "program": "dft", "energy_above_hull_meV_per_atom": 8, "magnetic_order": "ferromagnetic", "kind_of_order_is_decided_in_this_method": false}, "notes_on_the_results": {"notes": ["In 10²¹ V/m², Vzz comes out as −16.5 (asymmetry 0.39) at Np. That isn't given as a value, since the f shell may be partly filled, and this calculation can't be relied on for which of its orbitals are filled.", "Where the asymmetry is near 1, Vzz's sign and axis say little.", "The remaining notes are on the crystal's structure and ground state.", "The magnetic order is undecided, since the lowest states are too close to rank with confidence.", "The electrons with a U may settle in several states, and this is the lowest that a search found in this cell. An order of f orbitals can distort a crystal far more here than it really does."]}, "run_times": {"this_property": ["r²SCAN+U single point with electric field gradients (12 atoms, 256 k-points, spin-polarised): 18 s on 16 vCPUs (AMD EPYC)."]}}